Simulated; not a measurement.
{"formula": "Mg4ZnO5", "space_group": "C2/m", "property": "relaxed structure and formation energy", "method": {"name": "r²SCAN", "program": "dft", "known_error": "On oxides and halides in our tests, it missed measured formation enthalpies by 0.07 eV per atom and volumes by 1% on average. Its competing phases and elements may have used any of our builds. Put on one zero, their energies agreed within 0.13 meV per atom in nine of ten, but about one magnetic run in fifty ended in another state."}, "notes": ["A learned potential took the relaxation's first steps, and DFT finished it. No distortion of lower symmetry was looked for, except any that an order of spins or orbitals brings, so the crystal may be unstable against one.", "The hull is built from a list of measured and predicted phases of these elements, in the same method. Most of those were relaxed by a learned potential and then loosely by DFT, which in a few left the potential's cell as it was.", "A label such as Mg1 counts that element's sites, in the structure's order.", "The formation energy is relative to hcp Mg, hcp Zn and O₂ molecules.", "Our list of phases has no other structure of this formula, so none was compared.", "The gap in r²SCAN is typically 20 to 30% too narrow, by our tests."], "values": {"formation_energy_eV_per_atom": -2.687, "energy_above_hull_meV_per_atom": 18, "cohesive_energy_eV_per_atom": 4.94, "band_gap_eV": 4.35, "gap_is_direct": false, "least_direct_gap_eV": 4.76, "density_g_per_cm3": 4.3, "volume_Å3_per_atom": 9.38, "magnetic_order": "none", "dimensions_of_bonding": 3, "is_polar": false, "nearest_neighbours_Å": {"Mg–O": 2.09, "Zn–O": 2.13}, "neighbours": {"Mg1": "6 O (5 at 2.10 and 1 at 2.11 Å) [MgO₆ octahedron]", "Mg2": "6 O (1 at 2.09, 1 at 2.10 and 4 at 2.11 Å) [MgO₆ octahedron]", "Zn": "6 O (2 at 2.13 and 4 at 2.14 Å) [ZnO₆ octahedron]", "O1": "6 Mg at 2.11 Å", "O2": "5 Mg (3 at 2.10 and 2 at 2.11 Å) and 1 Zn at 2.13 Å", "O3": "4 Mg (1 at 2.09 and 3 at 2.10 Å) and 2 Zn at 2.14 Å"}, "shortest_distances_of_other_pairs_Å": {"Mg–Mg": 2.97, "Mg–Zn": 2.97, "Zn–Zn": 2.98}, "lowest_mixture_of_other_formulas": [{"formula": "MgO", "space_group": "Fm-3m", "share_of_atoms": 0.8, "formation_energy_eV_per_atom": -2.973, "structure_is_from": "the Materials Project"}, {"formula": "ZnO", "space_group": "P6_3mc", "share_of_atoms": 0.2, "formation_energy_eV_per_atom": -1.636, "structure_is_from": "the Materials Project"}], "energy_above_that_mixture_meV_per_atom": 18}, "structure": {"cell": {"a": 9.89, "b": 2.984, "c": 7.304, "beta": 119.53}, "sites": [["Mg", "4i", 0.2017, 0, 0.7996], ["Mg", "4i", 0.4016, 0, 0.602], ["Zn", "2a", 0, 0, 0], ["O", "2c", 0, 0, 0.5], ["O", "4i", 0.2013, 0, 0.303], ["O", "4i", 0.3974, 0, 0.1022]], "relaxed_in": "r²SCAN", "before_relaxation": {"source": "a calculated one from the Alexandria database", "space_group": "C2/m", "cell": {"a": 10.021, "b": 3.022, "c": 7.4, "beta": 119.54}, "sites": [["Mg", "4i", 0.202, 0, 0.7995], ["Mg", "4i", 0.4018, 0, 0.6021], ["Zn", "2a", 0, 0, 0], ["O", "2c", 0, 0, 0.5], ["O", "4i", 0.2016, 0, 0.3036], ["O", "4i", 0.3969, 0, 0.1026]]}}, "notes_on_the_results": {"notes": ["Through its 6 O, Mg1 shares edges with 9 Mg and 3 Zn, and corners with 4 Mg (Mg–O–Mg 178 to 180°) and 2 Zn. Through its 6 O, Mg2 shares edges with 10 Mg and 2 Zn, and corners with 5 Mg (Mg–O–Mg 178 to 180°) and 1 Zn. Through its 6 O, Zn shares edges with 10 Mg and 2 Zn, and corners with 6 Mg.", "The relaxed crystal is itself among the listed phases, one from Alexandria.", "No moments survive from a start with parallel spins.", "The band gap is indirect, from the zone-boundary point k = (1, 0, −0.5) to Γ. The least direct gap lies at Γ. Here k is in the reciprocal axes of the conventional cell."]}, "run_times": {"relaxation_and_ground_state": ["The learned potential PET-MAD, first guess at the structure, which DFT may not use (10 atoms): 11 s on 4 vCPUs (Intel Xeon).", "r²SCAN single point, 2 runs (10 atoms): 6 s (108 k-points, spin-polarised) and 8 s (432 k-points) on 4 vCPUs (AMD EPYC 9R45).", "r²SCAN relaxation (10 atoms, 108 k-points, 5 steps): 8 s on 4 vCPUs (Intel Xeon 6975P-C).", "r²SCAN single point with band energies, 2 runs (10 atoms, 108 k-points): 3 s (bands at 20 k-points) and 14 s (bands at 168 k-points) on 4 vCPUs (Intel Xeon).", "Together these used 3.3 vCPU-minutes."]}}